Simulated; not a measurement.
{"formula": "Mg2SCl2", "space_group": "P-3m1", "property": "one free layer's structure and bands, and the energy to peel it off the crystal", "method": {"name": "r²SCAN+rVV10, with HSE06 for the gap that is marked so", "program": "dft", "known_error": "In our tests its exfoliation energies lay within the wide scatter of measurements for three crystals and 35% under the one measurement for a fourth, the gaps of 11 monolayers were on average a fifth narrower than tunnelling spectra give on a substrate (which itself narrows them), and the ionisation energies of three dichalcogenides were within 0.15 eV of the usual values on a substrate, so that with the narrow gaps their affinities came out 0.4 to 0.6 eV too large, while wide-gap BN's ionisation energy was 1.5 eV too small. Those tests were all without HSE06."}, "notes": ["The layer's values leave out spin–orbit coupling.", "The shortest contact between the crystal's layers is Cl–Cl.", "The layer was relaxed with about 14 Å of vacuum between its images, keeping its symmetry, and wasn't tested for distortions or unstable vibrations. Its cell is converged to about 0.3% by its stress, with any steps made between relaxations in fixed cells.", "The space group and the ground state are the bulk crystal's, as are the sizes of the errors in the later notes, though their warnings about the method hold for the layer too.", "The remaining notes are on the crystal's structure and ground state.", "The gap in r²SCAN+rVV10 is typically 20 to 30% too narrow, by our tests."], "caution": "Some of these results are doubtful; see the notes after them.", "values": {"exfoliation_energy_meV_per_Å2": 12.5, "exfoliation_energy_meV_per_atom": 29, "layer_band_gap_eV": 4.78, "layer_gap_is_direct": false, "layer_least_direct_gap_eV": 5.25, "layer_valence_top_at": "Γ", "layer_conduction_bottom_at": "M", "layer_band_gap_hse06_eV": 5.22, "layer_ionisation_energy_eV": 7.09, "layer_electron_affinity_eV": 2.32, "layer_magnetic_order": "none", "layer_thickness_between_outermost_nuclei_Å": 5.73, "layer_strain_when_freed_percent": 0.0, "layer_spacing_in_the_crystal_Å": 8.81, "shortest_contact_between_layers_Å": 3.74}, "structure": {"free_layer": {"layer_group_in_its_standard_setting": "p-3m1", "cell": {"a": 3.647, "b": 3.647, "gamma": 120.0}, "columns": ["element", "x", "y", "height_Å"], "atoms": [["Mg", 0.3333, 0.6667, -1.51], ["Mg", 0.6667, 0.3333, 1.51], ["S", 0.0, 0.0, 0.0], ["Cl", 0.6667, 0.3333, -2.867], ["Cl", 0.3333, 0.6667, 2.867]], "relaxed_in": "r²SCAN+rVV10"}, "bulk_crystal": {"cell": {"a": 3.647, "c": 8.812}, "sites": [["Mg", "2d", "1/3", "2/3", 0.1712], ["S", "1a", 0, 0, 0], ["Cl", "2d", "1/3", "2/3", 0.6751]], "relaxed_in": "r²SCAN+rVV10", "starting_structure": "a calculated one from the Alexandria database"}}, "ground_state": {"method": "r²SCAN+rVV10", "program": "dft", "energy_above_hull_meV_per_atom": 3, "magnetic_order": "none"}, "notes_on_the_results": {"notes": ["Where the edges lie is less sure than the gap, since other valleys may come close.", "In HSE06, by the DFT code, at the same positions and without spin–orbit coupling, the layer's gap is 5.22 eV, indirect by 0.34 eV. The crystal's gap in HSE06 is 5.13 eV."]}, "run_times": {"this_property": ["r²SCAN+rVV10 single point, 5 runs (5 atoms): from 5 s to 8 s (both of those: 147 k-points) on 4 vCPUs (AMD EPYC), summing to 31 s.", "r²SCAN+rVV10 relaxation in a fixed cell, 2 runs (5 atoms, 49 k-points, cell with vacuum, 3 steps): 6 s each on 4 vCPUs.", "r²SCAN+rVV10 single point (5 atoms, 49 k-points, cell with vacuum): 6 s on 4 vCPUs (Intel Xeon).", "r²SCAN+rVV10 single point with band energies, 2 runs (5 atoms, 49 k-points, cell with vacuum): 6 s (bands at 8 k-points) and 12 s (bands at 39 k-points) on 4 vCPUs (Intel Xeon).", "HSE06 single point with band energies, 2 runs (5 atoms): 8 s (25 k-points, bands at 2 k-points, cell with vacuum) and 8 s (75 k-points, bands at 1 k-point) on 16 vCPUs (Intel Xeon).", "Together these used 8.7 vCPU-minutes."]}}